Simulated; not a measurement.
{"formula": "Ca2LaRh", "space_group": "Cmcm", "property": "surface energy and work function", "of": {"face": "(0 2 1)", "termination": "Ca, with Ca at 0.53 Å and Rh at 0.93 Å beneath it as cut"}, "method": {"name": "r²SCAN on a slab", "program": "dft", "known_error": "In our r²SCAN tests, work functions were 0.2 eV too low on average and up to 0.7 (37 faces of 16 crystals), and five elements' mean surface energies within 21% of measurement; compounds' are untested."}, "notes": ["The surface stress is rough: in our test on one face of a metal, it went from 0.8 to 1.9 N/m with the mesh and the thickness.", "Layers, chains or molecules can stay where the learned potential left them, with forces under the limit, so the outer atoms' moves are unsure.", "The cut breaks 8.5 Ca–Ca (3.50 to 3.60 Å) and 8.5 Ca–Rh (3.11 Å) bonds per nm², for the two new faces together.", "The slab is bare and stoichiometric. A learned potential (PET-OMat) chose its cut and starting positions, from which r²SCAN relaxed it. A reconstruction may have been missed, and no other thickness was tried."], "values": {"surface_energy_J_per_m2": 0.59, "work_function_eV": 2.67, "tensile_surface_stress_averaged_over_directions_N_per_m": 0.2, "outer_atoms_move_out_from_slab_middle_A": {"Ca": 0.02}}, "structure": {"cell": {"a": 3.955, "b": 13.102, "c": 9.864}, "sites": [["Ca", "8f", 0, 0.1492, 0.0725], ["La", "4c", 0, 0.4102, 0.25], ["Rh", "4c", 0, 0.7742, 0.25]], "relaxed_in": "r²SCAN", "starting_structure": "a calculated one from the Alexandria database", "slab": {"atoms": 24, "thickness_A": 16.4, "surface_cell": {"a": 3.95, "b": 12.0, "gamma": 80.5}}}, "ground_state": {"method": "r²SCAN", "program": "dft", "energy_above_hull_meV_per_atom": 0, "magnetic_order": "none"}, "notes_on_the_results": {"notes": ["Another cut of this face gives 0.62 J/m²."]}, "run_times": {"this_property": ["The learned potential PET-OMat, first guess at the structure, which DFT may not use (8 atoms): 11 s on 4 vCPUs (AMD EPYC).", "The learned potential PET-OMat, screening and relaxations of candidate slabs, 3 runs (at most 112 atoms): from 34 s (1 face) to 2.2 min (13 faces) on 16 vCPUs (AMD EPYC), summing to 3.8 min.", "r²SCAN relaxation in a fixed cell, 4 runs (cell with vacuum): from 20 s (16 atoms, 40 k-points, 5 steps) to 48 s (24 atoms, 30 k-points, 6 steps) on 16 vCPUs (AMD EPYC), summing to 2.2 min.", "r²SCAN single point, 7 runs: from 14 s (8 atoms, 784 k-points) to 53 s (24 atoms, 70 k-points, cell with vacuum) on 16 vCPUs, summing to 3.8 min.", "Together these used 2.6 vCPU-hours.", "These runs were for 4 cuts of its faces together."]}}